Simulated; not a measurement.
{"series": "Core levels after adsorption of the compounds MCl4 on bare GaN(10-10)", "what_changes": "the central atom M", "about": "These values are gathered from the members' own records, and the series may have further members that aren't given here. A pair of members is compared in the methods that have both. The methods disagree on it if two put it in opposite orders, each by more than any stated margin, and it's otherwise too close to tell if one is within that margin. Signs are counted likewise. A percentage is null where the mean size is within the margin. Agreement between methods doesn't show that they're right.", "quantities": [{"quantity": "shift of the named atom's line from the free molecule's, in eV", "methods_and_checks": ["Plane-wave PAW DFT in VASP 6.6.1, as the difference of total energies with and without a core hole, corrected on a surface for the hole's periodic images. Each functional takes the same structure, which r²SCAN+rVV10 in our DFT code relaxed, mostly from a learned potential's proposal. Each element's binding energies are tied to one measured line, so the functionals' agreement on their size shows little, and it's their changes between members that test them. The runs have a frozen core, and on our test molecules r²SCAN's 2p shifts of Al, Si, P and S were on average 6 to 7% larger than all-electron PySCF's, by up to 0.6 eV, and some metals' were off by as large a share or more. A small shift whose initial- and final-state parts nearly cancel can be off by a larger one. A member with unlike atoms of an element gives the sort that its note names. Unless the quantity names an element, that atom can be of another element from one member to the next, as the one that binds comes first. Outside metals each face has its own zero, its vacuum level, so a change of binding energy between faces includes that of their potentials, and spectra wouldn't show it as it stands. Members can differ in their site and coverage, and their own records have the known errors."], "members": [{"member": "TiCl4", "note": "2p3/2 of Ti in TiCl4, bonded to 4 Cl, and to 2 N of the surface; counted from free TiCl4's Ti bonded to 4 Cl; its own record has a doubt; its sort is unchecked against measurements. Its energy was slow to settle, probably as electrons drifted into a level that the hole pulls down, so every functional's value may include some or all of that transfer.", "r²SCAN": -2.97, "HSE06": -2.75, "PBEsol": -2.84}, {"member": "ZrCl4", "note": "3d5/2 of Zr in ZrCl4, bonded to 4 Cl, and to 2 N of the surface; counted from free ZrCl4's Zr bonded to 4 Cl; its own record has a doubt; its sort is unchecked against measurements. Its energy was slow to settle, probably as electrons drifted into a level that the hole pulls down, so every functional's value may include some or all of that transfer.", "r²SCAN": -2.18, "HSE06": -2.15, "PBEsol": -2.16}, {"member": "HfCl4", "note": "4f7/2 of Hf in HfCl4, bonded to 4 Cl, and to 2 N of the surface; counted from free HfCl4's Hf bonded to 4 Cl; its own record has a doubt; its sort is unchecked against measurements. Its energy was slow to settle, probably as electrons drifted into a level that the hole pulls down, so every functional's value may include some or all of that transfer.", "r²SCAN": -1.99, "HSE06": -1.99, "PBEsol": -1.99}], "agreement": {"margin": 0.1, "all methods": {"on_each_member's_sign": {"agree": 3, "disagree": 0}, "on_each_pair's_order": {"agree": 3, "disagree": 0}}, "HSE06 against r²SCAN": {"on_each_member's_sign": {"agree": 3, "disagree": 0}, "on_each_pair's_order": {"agree": 3, "disagree": 0}, "mean_difference": 0.0833, "mean_absolute_difference_as_percent_of_the_mean_size": 3.5, "mean_absolute_difference_in_changes_between_members_as_percent_of_their_mean_size": 22.4}, "PBEsol against r²SCAN": {"on_each_member's_sign": {"agree": 3, "disagree": 0}, "on_each_pair's_order": {"agree": 3, "disagree": 0}, "mean_difference": 0.05, "mean_absolute_difference_as_percent_of_the_mean_size": 2.1, "mean_absolute_difference_in_changes_between_members_as_percent_of_their_mean_size": 13.3}}}, {"quantity": "Cl 2p3/2 binding energy from the clean face's vacuum level, in eV", "methods_and_checks": ["Plane-wave PAW DFT in VASP 6.6.1, as the difference of total energies with and without a core hole, corrected on a surface for the hole's periodic images. Each functional takes the same structure, which r²SCAN+rVV10 in our DFT code relaxed, mostly from a learned potential's proposal. Each element's binding energies are tied to one measured line, so the functionals' agreement on their size shows little, and it's their changes between members that test them. The runs have a frozen core, and on our test molecules r²SCAN's 2p shifts of Al, Si, P and S were on average 6 to 7% larger than all-electron PySCF's, by up to 0.6 eV, and some metals' were off by as large a share or more. A small shift whose initial- and final-state parts nearly cancel can be off by a larger one. A member with unlike atoms of an element gives the sort that its note names. Unless the quantity names an element, that atom can be of another element from one member to the next, as the one that binds comes first. Outside metals each face has its own zero, its vacuum level, so a change of binding energy between faces includes that of their potentials, and spectra wouldn't show it as it stands. Members can differ in their site and coverage, and their own records have the known errors."], "members": [{"member": "TiCl4", "note": "2p3/2 of Cl in TiCl4, bonded to Ti, and to Ga of the surface; its own record has a doubt; its sort is unchecked against measurements", "r²SCAN": 203.84, "HSE06": 203.85, "PBEsol": 203.87}, {"member": "ZrCl4", "note": "2p3/2 of Cl in ZrCl4, bonded to Zr, and to Ga of the surface; its sort is unchecked against measurements", "r²SCAN": 204.12, "HSE06": 204.11, "PBEsol": 204.12}, {"member": "HfCl4", "note": "2p3/2 of Cl in HfCl4, bonded to Hf, and to Ga of the surface; its sort is unchecked against measurements", "r²SCAN": 204.18, "HSE06": 204.16, "PBEsol": 204.18}], "agreement": {"margin": 0.1, "all methods": {"on_each_member's_sign": {"agree": 3, "disagree": 0}, "on_each_pair's_order": {"agree": 2, "disagree": 0, "too_close_to_tell": 1}}, "HSE06 against r²SCAN": {"on_each_member's_sign": {"agree": 3, "disagree": 0}, "on_each_pair's_order": {"agree": 2, "disagree": 0, "too_close_to_tell": 1}, "mean_difference": -0.00667, "mean_absolute_difference_as_percent_of_the_mean_size": 0.0, "mean_absolute_difference_in_changes_between_members_as_percent_of_their_mean_size": 8.8}, "PBEsol against r²SCAN": {"on_each_member's_sign": {"agree": 3, "disagree": 0}, "on_each_pair's_order": {"agree": 2, "disagree": 0, "too_close_to_tell": 1}, "mean_difference": 0.01, "mean_absolute_difference_as_percent_of_the_mean_size": 0.0, "mean_absolute_difference_in_changes_between_members_as_percent_of_their_mean_size": 8.8}}}, {"quantity": "shift from the substrate's own line, of a surface atom that the species has changed, in eV", "methods_and_checks": ["Plane-wave PAW DFT in VASP 6.6.1, as the difference of total energies with and without a core hole, corrected on a surface for the hole's periodic images. Each functional takes the same structure, which r²SCAN+rVV10 in our DFT code relaxed, mostly from a learned potential's proposal. Each element's binding energies are tied to one measured line, so the functionals' agreement on their size shows little, and it's their changes between members that test them. The runs have a frozen core, and on our test molecules r²SCAN's 2p shifts of Al, Si, P and S were on average 6 to 7% larger than all-electron PySCF's, by up to 0.6 eV, and some metals' were off by as large a share or more. A small shift whose initial- and final-state parts nearly cancel can be off by a larger one. A member with unlike atoms of an element gives the sort that its note names. Unless the quantity names an element, that atom can be of another element from one member to the next, as the one that binds comes first. Outside metals each face has its own zero, its vacuum level, so a change of binding energy between faces includes that of their potentials, and spectra wouldn't show it as it stands. Members can differ in their site and coverage, and their own records have the known errors."], "members": [{"member": "TiCl4", "note": "2p3/2 of surface Ga bonded to 3 N, and to Cl of the species; the mean of 2 at 0.32 and 2 at 0.97 in r²SCAN; its own record has a doubt; its sort is unchecked against measurements", "r²SCAN": 0.65, "HSE06": 0.71, "PBEsol": 0.59}, {"member": "ZrCl4", "note": "2p3/2 of surface Ga bonded to 3 N, and to Cl of the species; the mean of 2 at 0.38 and 2 at 0.99 in r²SCAN; its sort is unchecked against measurements", "r²SCAN": 0.68, "HSE06": 0.74, "PBEsol": 0.63}, {"member": "HfCl4", "note": "2p3/2 of surface Ga bonded to 3 N, and to Cl of the species; the mean of 2 at 0.41 and 2 at 1.00 in r²SCAN; its sort is unchecked against measurements", "r²SCAN": 0.7, "HSE06": 0.76, "PBEsol": 0.65}], "agreement": {"margin": 0.1, "all methods": {"on_each_member's_sign": {"agree": 3, "disagree": 0}, "on_each_pair's_order": {"agree": 0, "disagree": 0, "too_close_to_tell": 3}}, "HSE06 against r²SCAN": {"on_each_member's_sign": {"agree": 3, "disagree": 0}, "on_each_pair's_order": {"agree": 0, "disagree": 0, "too_close_to_tell": 3}, "mean_difference": 0.06, "mean_absolute_difference_as_percent_of_the_mean_size": 8.9, "mean_absolute_difference_in_changes_between_members_as_percent_of_their_mean_size": null}, "PBEsol against r²SCAN": {"on_each_member's_sign": {"agree": 3, "disagree": 0}, "on_each_pair's_order": {"agree": 0, "disagree": 0, "too_close_to_tell": 3}, "mean_difference": -0.0533, "mean_absolute_difference_as_percent_of_the_mean_size": 7.9, "mean_absolute_difference_in_changes_between_members_as_percent_of_their_mean_size": null}}}]}